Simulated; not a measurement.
{"formula": "KMgCoH6", "space_group": "P312", "property": "elastic stiffness", "method": {"name": "r²SCAN, from the stresses under strains of about 1% with the atoms relaxed, at 0 K", "program": "dft", "known_error": "In our tests of r²SCAN on semiconductors and insulators without moments, the bulk modulus was typically 6% from the measured one (167 crystals), and the shear modulus 4%, mostly too high (57)."}, "notes": ["The constants are the independent ones, in Voigt's notation, with x along a and y in the plane of a and b.", "The first three moduli are a polycrystal's, as Hill's means of Reuss's and Voigt's bounds, and they give the sound speeds and the Debye temperature. The hydrostatic bulk modulus is a single crystal's, in the limit of zero pressure. The minimum conductivity is Cahill's estimate of what vibrations alone would carry in the same solid fully disordered, at high temperature, and isn't the crystal's.", "An elastically stable crystal can still have unstable vibrations.", "The remaining notes are on the crystal's structure and ground state.", "The gap in r²SCAN is typically 20 to 30% too narrow, by our tests."], "structure": {"cell": {"a": 4.62, "c": 5.619}, "sites": [["K", "1a", 0, 0, 0], ["Mg", "1d", "1/3", "2/3", 0.5], ["Co", "1f", "2/3", "1/3", 0.5], ["H", "6l", 0.4053, 0.0714, 0.6669]], "relaxed_in": "r²SCAN", "starting_structure": "a calculated one from the Alexandria database"}, "values": {"bulk_modulus_GPa": 34.2, "shear_modulus_GPa": 17.6, "young_modulus_GPa": 45.1, "poisson_ratio": 0.28, "elastically_stable": true, "elastic_constants_GPa": {"C11": 80.9, "C12": 29.3, "C13": 14.2, "C33": 46.8, "C44": 11.4, "C15": -5.0}, "density_g_per_cm3": 2.05, "hydrostatic_bulk_modulus_GPa": 32.4, "bulk_modulus_bounds_GPa": [32.4, 36.0], "shear_modulus_bounds_GPa": [15.5, 19.8], "universal_anisotropy_index": 1.5, "bulk_over_shear_modulus": 1.94, "young_moduli_along_x_y_z_GPa": [64.5, 64.5, 43.1], "linear_compressibilities_along_x_y_z_per_TPa": [6.86, 6.86, 17.2], "longitudinal_sound_speed_km_per_s": 5.3, "transverse_sound_speed_km_per_s": 2.93, "mean_sound_speed_km_per_s": 3.27, "debye_temperature_K": 430, "minimum_lattice_thermal_conductivity_W_per_m_K": 1.2}, "ground_state": {"method": "r²SCAN", "program": "dft", "energy_above_hull_meV_per_atom": 0, "magnetic_order": "none"}, "run_times": {"this_property": ["r²SCAN relaxation in a fixed cell for the elastic constants, 4 runs (9 atoms, 245 k-points): from 9 s (4 steps) to 11 s (5 steps) on 16 vCPUs (Intel Xeon), summing to 39 s.", "r²SCAN relaxation in a fixed cell for the elastic constants (9 atoms, 245 k-points, 1 step): 9 s on 4 vCPUs (Intel Xeon).", "Together these used 11 vCPU-minutes."]}}